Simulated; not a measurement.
{"formula": "SmCuO2", "space_group": "R-3m", "property": "electric field gradients and quadrupole couplings", "method": {"name": "r²SCAN", "program": "our DFT code", "known_error": "In our tests on 74 crystals, 83 quadrupole couplings of various elements lay typically 10% from the measured ones, and within 25% four times in five, though small ones can be far off."}, "notes": ["The gradients are for atoms at rest. Vzz is the tensor's principal value of largest size. A coupling is the size of eQVzz/h, for the isotope's tabulated quadrupole moment Q (Stone, IAEA, INDC(NDS)-0833, 2021).", "Any hyperfine field from the 4f moments of Sm is left out.", "The remaining notes are on the crystal's structure and ground state.", "Sm is calculated as trivalent, with its 4f electrons held in the core, so their moment and levels are left out. Its PAW file is pslibrary's, regenerated with an added f projector that was set by agreement with VASP.", "r²SCAN binds monovalent Cu in oxides too weakly against divalent Cu and the metal, by about 0.1 eV for each Cu atom in our test against measurement. So it makes Cu₂O unstable against CuO and Cu, though the real one is stable. Sm's empty 4f level may really lie below the conduction band, and narrow the gap.", "r²SCAN puts Cu's and Ag's filled d levels too high, so such a compound's gap is typically 0.8 to 1.5 eV too narrow, and can close."], "values": {"sites": {"Sm": {"Vzz_1e21_V_per_m2": null}, "Cu": {"Vzz_1e21_V_per_m2": -9.18, "asymmetry": 0.0, "Vzz_axis": "along c (towards a neighbouring O)", "isotope": "63Cu", "quadrupole_coupling_size_MHz": 48.8, "highest_NQR_line_MHz": 24.4}, "O": {"Vzz_1e21_V_per_m2": 4.82, "asymmetry": 0.0, "isotope": "17O", "quadrupole_coupling_size_MHz": 2.98, "highest_NQR_line_MHz": 0.895}}}, "structure": {"cell": {"a": 3.664, "c": 17.006}, "sites": [["Sm", "3a", 0, 0, 0], ["Cu", "3b", 0, 0, 0.5], ["O", "6c", 0, 0, 0.3941]], "relaxed_in": "r²SCAN", "starting_structure": "a measured one from the Crystallography Open Database"}, "ground_state": {"method": "r²SCAN", "program": "our DFT code", "energy_above_hull_meV_per_atom": 35, "magnetic_order_without_4f_moments": "none"}, "notes_on_the_results": {"notes": ["In 10²¹ V/m², Vzz comes out as +23.7 (asymmetry 0.00) at Sm. That isn't given as a value, since the 4f electrons are frozen as a round shell, which leaves out their own gradient.", "By Löwdin's projections, Cu's d orbitals hold 9.62 electrons, and dxy + dx²−y² − (dxz + dyz)/2 − dz² is +0.33, with z along the axis of Vzz. These counts move charge from anions to cations, so they compare only between sites with like neighbours, and to about 0.03 electron. A positive imbalance makes Vzz more positive, but uneven p orbitals, which aren't counted, often outweigh it."]}, "run_times": {"this_property": ["Our DFT code, r²SCAN single point with electric field gradients (4 atoms, 700 k-points): 6 s on 4 vCPUs (AMD EPYC).", "Our DFT code, r²SCAN single point (4 atoms, 700 k-points): 8 s on 4 vCPUs (AMD EPYC).", "Together these used 56 vCPU-seconds."]}}